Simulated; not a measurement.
{"formula": "C5H7N5O2S", "space_group": "P2_1/c", "property": "band gap", "method": {"name": "HSE06, without phonons or spin–orbit coupling, but for the values that name the coupling", "program": "dft", "known_error": "In our tests on crystals of molecules or rare-gas atoms, HSE06's gap was 2 to 4.6 eV narrower than our G₀W₀'s and 3.8 narrower than one measured band gap, though 0.3 above one edge of absorption."}, "notes": ["HSE06's band edges were sought on its k-mesh, at points where the ground state's bands lie at or near their edges, and where its own levels pointed to a narrower gap. So a place that symmetry doesn't fix is usually taken from those bands, and is only rough.", "Coordinates of k are in the reciprocal axes of the conventional cell."], "values": {"band_gap_eV": 4.13, "gap_type": "indirect, but nearly direct", "valence_top_at": "zone-boundary point k = (0.5, 0, 0)", "conduction_bottom_at": "zone-boundary point k = (0, 0.5, 0)", "least_direct_gap_eV": 4.15, "least_direct_gap_at": "near k = (0.17, 0.09, 0.06)", "band_gap_with_spin_orbit_eV": 4.13}, "structure": {"cell": {"a": 7.983, "b": 9.938, "c": 10.564, "beta": 100.34}, "sites": [["C", "4e", 0.0351, 0.0322, 0.2325], ["C", "4e", 0.0773, 0.0596, 0.8277], ["C", "4e", 0.1579, 0.607, 0.607], ["C", "4e", 0.2264, 0.7133, 0.9583], ["C", "4e", 0.291, 0.6672, 0.5428], ["H", "4e", 0.0272, 0.1124, 0.3], ["H", "4e", 0.1274, 0.743, 0.878], ["H", "4e", 0.1732, 0.6364, 0.0128], ["H", "4e", 0.2097, 0.0708, 0.821], ["H", "4e", 0.3318, 0.6691, 0.9196], ["H", "4e", 0.3416, 0.5894, 0.4864], ["H", "4e", 0.399, 0.6972, 0.6159], ["O", "4e", 0.3387, 0.1815, 0.3296], ["O", "4e", 0.4928, 0.5085, 0.2647], ["N", "4e", 0.0008, 0.1445, 0.9042], ["N", "4e", 0.1882, 0.0015, 0.1922], ["N", "4e", 0.1987, 0.1185, 0.5637], ["N", "4e", 0.2743, 0.2135, 0.5828], ["N", "4e", 0.3662, 0.1842, 0.0927], ["S", "4e", 0.3636, 0.0949, 0.2268]], "relaxed_in": "r²SCAN+rVV10", "starting_structure": "a measured one from the Crystallography Open Database"}, "ground_state": {"method": "r²SCAN+rVV10", "program": "dft", "energy_above_hull_meV_per_atom": 360, "band_gap_eV": 3.15, "magnetic_order": "none"}, "notes_on_the_results": {"notes": ["Spin–orbit coupling doesn't change the gap in r²SCAN on this structure, and so is taken not to change HSE06's."]}, "run_times": {"this_property": ["HSE06 single point with band energies (80 atoms, 12 k-points, bands at 7 k-points): 1.9 min on 32 vCPUs (AMD EPYC).", "r²SCAN single point, 2 runs (80 atoms): 11 s (12 k-points) and 30 s (54 k-points) on 16 vCPUs (Intel Xeon).", "r²SCAN single point with band energies, 2 runs (80 atoms, 12 k-points): 55 s (bands at 35 k-points) and 97 s (bands at 61 k-points) on 16 vCPUs.", "r²SCAN+SOC single point with band energies (80 atoms, 12 k-points, with a search for the band edges over many further k-points): 77 s on 16 vCPUs (Intel Xeon).", "Together these used 2.2 vCPU-hours.", "Of these, the runs added for a study of the band edges with spin–orbit coupling (methods run: r²SCAN, r²SCAN+SOC) used 72 vCPU-minutes.", "A calculation may also rest on runs that weren't added for it."]}}